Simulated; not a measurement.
{"formula": "HfZrO4", "space_group": "P-1", "property": "relaxed structure and formation energy", "method": {"name": "r²SCAN", "program": "dft", "known_error": "On oxides and halides in our tests, it missed measured formation enthalpies by 0.07 eV per atom and volumes by 1% on average. Its competing phases and elements may have used one too. Put on one zero, their energies agreed within 0.13 meV per atom in nine of ten, but about one magnetic run in fifty ended in another state."}, "notes": ["A learned potential took the relaxation's first steps, and DFT finished it. No distortion of lower symmetry was looked for, except any that an order of spins or orbitals brings, so the crystal may be unstable against one.", "The values with spin–orbit coupling rest on a further run, with no atom moved. All the others leave it out.", "The hull is built from a list of measured and predicted phases of these elements, in the same method. Most of those were relaxed by a learned potential and then loosely by DFT, which in a few left the potential's cell as it was.", "In our tests the cohesive energies of 22 transition metals missed by 0.4 eV per atom on average, and a compound carries its elements' errors in proportion.", "A label such as O1 counts that element's sites, in the structure's order.", "The formation energy is relative to hcp Hf, ω-Zr (lower in r²SCAN than its usual form) and O₂ molecules.", "The gap in r²SCAN is typically 20 to 30% too narrow, by our tests."], "values": {"formation_energy_eV_per_atom": -3.771, "energy_above_hull_meV_per_atom": 0, "cohesive_energy_eV_per_atom": 7.67, "band_gap_eV": 4.31, "gap_is_direct": false, "least_direct_gap_eV": 4.37, "density_g_per_cm3": 7.92, "volume_Å3_per_atom": 11.67, "magnetic_order": "none", "formation_energy_with_spin_orbit_eV_per_atom": -3.769, "band_gap_with_spin_orbit_eV": 4.31, "least_direct_gap_with_spin_orbit_eV": 4.37, "dimensions_of_bonding": 3, "is_polar": false, "nearest_neighbours_Å": {"Hf–O": 2.04, "Zr–O": 2.05}, "neighbours": {"Hf": "7 O at 2.04 to 2.25 Å", "Zr": "7 O at 2.05 to 2.27 Å", "O1": "2 Zr at 2.16 and 2.25 Å and 2 Hf at 2.16 and 2.24 Å", "O2": "2 Hf at 2.14 and 2.25 Å and 2 Zr at 2.18 and 2.27 Å", "O3": "1 Hf at 2.04 Å and 2 Zr at 2.06 and 2.15 Å", "O4": "1 Zr at 2.05 Å and 2 Hf at 2.06 and 2.15 Å"}, "shortest_distances_of_other_pairs_Å": {"Zr–Zr": 3.33, "Hf–Hf": 3.33, "Hf–Zr": 3.42}, "lowest_mixture_of_other_formulas": [{"formula": "HfO2", "space_group": "P2_1/c", "share_of_atoms": 0.5, "formation_energy_eV_per_atom": -3.802, "structure_is_from": "the Materials Project"}, {"formula": "ZrO2", "space_group": "P2_1/c", "share_of_atoms": 0.5, "formation_energy_eV_per_atom": -3.742, "structure_is_from": "the Materials Project"}], "energy_above_that_mixture_meV_per_atom": 0}, "structure": {"cell": {"a": 5.134, "b": 5.204, "c": 5.313, "alpha": 89.89, "beta": 80.57, "gamma": 89.85}, "sites": [["Hf", "2i", 0.223, 0.4588, 0.2084], ["Zr", "2i", 0.2246, 0.0427, 0.7095], ["O", "2i", 0.0505, 0.7553, 0.9783], ["O", "2i", 0.052, 0.7404, 0.4781], ["O", "2i", 0.429, 0.1673, 0.3436], ["O", "2i", 0.4319, 0.3343, 0.8448]], "relaxed_in": "r²SCAN", "before_relaxation": {"source": "an ordered model of a disordered alloy, made by putting other elements into a structure from the Materials Project or the Crystallography Open Database and relaxing it with the learned potential PET-OMat", "space_group": "P-1", "cell": {"a": 5.171, "b": 5.216, "c": 5.35, "alpha": 89.83, "beta": 80.11, "gamma": 89.76}, "sites": [["Hf", "2i", 0.2231, 0.4581, 0.2076], ["Zr", "2i", 0.2253, 0.0439, 0.7091], ["O", "2i", 0.0487, 0.7541, 0.9776], ["O", "2i", 0.0509, 0.7405, 0.4776], ["O", "2i", 0.4321, 0.1737, 0.3482], ["O", "2i", 0.4361, 0.3284, 0.85]]}}, "notes_on_the_results": {"notes": ["Through its 7 O, Hf shares edges with 3 Hf and 4 Zr, and corners with 4 Zr. Through its 7 O, Zr shares edges with 4 Hf and 3 Zr, and corners with 4 Hf.", "Another structure of this formula, one from the Materials Project in space group I4_1md, lies 37 meV per atom above the crystal.", "No moments survive from a start with parallel spins.", "The band gap is indirect, from Γ to the zone-boundary point k = (0.5, 0, 0). The least direct gap lies at a point near k = (0.45, 0.01, −0.13). Here k is in the reciprocal axes of the conventional cell."]}, "run_times": {"relaxation_and_ground_state": ["The learned potential PET-MAD, first guess at the structure, which DFT may not use (12 atoms): 11 s on 4 vCPUs (Intel Xeon).", "r²SCAN single point, 2 runs (12 atoms): 6 s (48 k-points) and 15 s (72 k-points, spin-polarised) on 4 vCPUs (AMD EPYC).", "r²SCAN single point (12 atoms, 280 k-points): 7 s on 16 vCPUs (AMD EPYC).", "r²SCAN relaxation (12 atoms, 72 k-points, 7 steps): 7 s on 16 vCPUs (AMD EPYC).", "r²SCAN single point with band energies (12 atoms, 72 k-points, bands at 214 k-points): 13 s on 16 vCPUs (AMD EPYC).", "r²SCAN single point with band energies, 3 runs (12 atoms, 72 k-points, bands at 15 k-points): 8 to 10 s each on 4 vCPUs (AMD EPYC), summing to 27 s.", "r²SCAN+SOC single point with band energies (12 atoms, 48 k-points, bands at 15 k-points): 7 s on 16 vCPUs (AMD EPYC).", "Together these used 13 vCPU-minutes."]}}